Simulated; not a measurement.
{"formula": "LaSb5O12", "space_group": "R-3m", "property": "doping limits", "method": {"name": "r²SCAN supercells of the charged native defects, at one k-point, corrected for their size, and set against HSE06's band edges", "program": "VASP 6.6.1, with our DFT code for the band edges and the permittivity, and pydefect 0.10.1 for the correction", "known_error": "Where two crystals' limits differed by 0.75 eV or more, the one with the lower value had reached the higher measured carrier density in 26 of 26 p-type pairs, mostly against three oxides, and 36 of 47 n-type ones, and in wide gaps the limits can be too hopeful by 0.7 eV or more."}, "notes": ["The limits are from vacancies of La, Sb and O; interstitial La, Sb and O; the antisites La on Sb, La on O, Sb on La, Sb on O, O on La and O on Sb. Net charges are in brackets, with any spin. The elements' usual charges are no guide here, so each is taken with its electrons paired at growing charges of both signs, up to one that is too great for it, and beyond 4 only as far as its ions' full charges lead. One that involves only La keeps its usual charge, though. Unpaired electrons are tried where one of those states has a level for them. A listed state needn't be the defect's stable one anywhere in the gap, and at a high charge may include carriers that the host traps beside it. A defect that rebuilds its bonds in a way that wasn't calculated may cost less, which would make a limit too hopeful. The supercell has 72 atoms, and its images lie 10.1 Å apart. There, at one mean-value k-point, away from Γ, VASP relaxed 213 defect structures with PBEsol, and then, with r²SCAN, each defect's best at each charge that it held. A relaxation stops, often at its first step in the second functional, once it is predicted to gain under 4 meV more in the first or 8 meV in the second, and that gain is counted. One that runs out of steps may have up to 50 meV left. The size correction (after Kumagai and Oba) uses a static permittivity of 11.0 to 12.7 by axis.", "A limit is the Fermi level at which the first of these native defects costs nothing, and says nothing of whether a dopant dissolves or is shallow.", "The remaining notes are on the crystal's structure and ground state.", "The gap in r²SCAN is typically 20 to 30% too narrow, by our tests."], "caution": "Some of these results are doubtful; see the notes after them.", "structure": {"cell": {"a": 7.306, "c": 16.551}, "sites": [["La", "3a", 0, 0, 0], ["Sb", "6c", 0, 0, 0.3476], ["Sb", "9d", 0.5, 0, 0.5], ["O", "18h", 0.1247, 0.8753, 0.1338], ["O", "18h", 0.1316, 0.8684, 0.7167]], "relaxed_in": "r²SCAN", "starting_structure": "a measured one from the Crystallography Open Database"}, "values": {"host_band_gap_eV": 4.7, "p_type_limit_above_valence_band_eV": null, "n_type_limit_below_conduction_band_eV": 0.71, "growth_for_these_limits": "the best for each doping"}, "ground_state": {"method": "r²SCAN", "program": "our DFT code", "energy_above_hull_meV_per_atom": 0, "magnetic_order": "none"}, "notes_on_the_results": {"notes": ["Aligned by the mean electrostatic potential, HSE06's valence-band top lies 0.54 eV below r²SCAN's, and its conduction-band bottom 0.31 eV above r²SCAN's, whose gap is 3.85 eV with the supercell's settings. These values leave out spin–orbit coupling, which hardly changes the ground state's gap. The chemical potentials are bounded by the crystal's competing phases, calculated in our DFT code with r²SCAN at 0 K, and by O₂ at 1000 K and 1 bar, with free energies from CODATA and the NIST-JANAF tables. Any lower form of its own formula is ignored.", "p-type limit: not settled, since the whole cell rearranged around one form of Sb on O (7+), which might pin first. The structures that did settle put it at 0.99 eV or more, counted from the valence-band top into the gap. With the Fermi level at that value, interstitial Sb (3+) costs nothing. This is with chemical potentials, counted from the elements at 0 K, of −8.72 eV for La, −1.86 eV for Sb and −1.32 eV for O, in equilibrium with solid SbO₂ from the Materials Project and solid LaSb₃O₉ from the Materials Project.", "In that growth, with the Fermi level at the valence-band top, the formation energies, in the order in which the donors would pin it, are −2.97 eV for interstitial Sb (3+), −4.33 eV for interstitial Sb (5+), −3.34 eV for interstitial Sb (4+, spin 1/2), −1.54 eV for the O vacancy (2+), −2.12 eV for interstitial La (3+), −3.47 eV for Sb on O (5+), −3.67 eV for Sb on O (6+, spin 1/2), −2.26 eV for Sb on O (4+, spin 1/2), −2.63 eV for La on O (5+), −3.35 eV for Sb on O (7+), −1.27 eV for Sb on O (3+), −0.77 eV for La on O (4+, spin 1/2), 0.53 eV for La on O (3+), 0.41 eV for interstitial Sb (2+, spin 1/2), 0.78 eV for interstitial O (2+), 0.65 eV for the O vacancy (+, spin 1/2), 1.56 eV for Sb on O (2+, spin 1/2), 1.48 eV for Sb on La (+, spin 1/2), 3.41 eV for the Sb vacancy (2+, spin 1/2), 3.51 eV for La on O (2+, spin 1/2), 1.91 eV for interstitial O (+, spin 1/2), 10.12 eV for O on Sb (4+, spin 1/2), 2.85 eV for interstitial Sb (+), 9.31 eV for O on Sb (3+, spin 1), 7.47 eV for La on Sb (2+, spin 1), 3.84 eV for the Sb vacancy (+), 3.96 eV for Sb on O (+), 9.48 eV for O on Sb (2+, spin 1/2), 6.33 eV for O on Sb (+), 6.48 eV for La on O (+), 7.32 eV for La on Sb (+, spin 3/2) and 9.42 eV for O on La (+). Where a defect costs more at a greater charge, by these energies it never takes that charge with the Fermi level in the gap. For the Sb vacancy (3+), a lower form of La on Sb (2+, spin 1), a lower form of La on O (+), La on O (6+), a lower form of O on La (+) and a lower form of O on Sb (3+, spin 1) there is only a rough estimate from PBEsol, by which each would pin the Fermi level later. Interstitial Sb (3+) has 3 O at 2.13 to 2.31 Å.", "n-type limit: 0.71 eV, counted from the conduction-band bottom into the gap. With the Fermi level there, the La vacancy (3−) costs nothing. This is in the growth that favours n-type doping most, with chemical potentials, counted from the elements at 0 K, of −6.75 eV for La, −0.34 eV for Sb and −2.12 eV for O, in equilibrium with solid Sb₂O₃ from the Materials Project and solid La₃Sb₅O₁₂ from the Materials Project.", "In that growth, with the Fermi level at the conduction-band bottom, the formation energies, in the order in which the acceptors would pin it, are −2.14 eV for the La vacancy (3−), −0.87 eV for the O vacancy (2−), −1.65 eV for the O vacancy (4−), −0.74 eV for the Sb vacancy (3−), −0.56 eV for the O vacancy (3−, spin 1/2), −0.77 eV for the Sb vacancy (5−), −0.15 eV for La on Sb (2−), −0.10 eV for O on La (5−), 0.05 eV for Sb on La (2−), 0.74 eV for interstitial O (4−), 1.00 eV for interstitial O (3−, spin 1/2), 0.35 eV for the O vacancy (−, spin 1/2), 1.50 eV for the Sb vacancy (4−, spin 1/2), 1.54 eV for O on La (4−, spin 1/2), 0.77 eV for interstitial O (2−), 1.79 eV for O on La (3−), 3.21 eV for O on Sb (5−), 2.79 eV for O on Sb (3−), 2.03 eV for the Sb vacancy (2−, spin 1/2), 4.13 eV for O on Sb (4−, spin 1/2), 3.27 eV for interstitial Sb (3−), 3.32 eV for La on O (3−), 1.38 eV for Sb on La (−, spin 1/2), 3.30 eV for Sb on O (2−, spin 1/2), 3.93 eV for interstitial Sb (2−, spin 1/2), 4.20 eV for O on Sb (2−, spin 1/2), 4.24 eV for O on La (2−, spin 1/2), 3.11 eV for La on Sb (−, spin 1/2), 3.64 eV for Sb on O (−), 3.82 eV for interstitial Sb (−), 3.89 eV for interstitial O (−, spin 1/2), 4.98 eV for the Sb vacancy (−, spin 1), 5.13 eV for La on O (−), 6.37 eV for O on Sb (−) and 7.64 eV for O on La (−). Where a defect costs more at a greater charge, by these energies it never takes that charge with the Fermi level in the gap. For a lower form of O on Sb (5−) there is only a rough estimate from PBEsol, by which it would pin the Fermi level later. Around the La vacancy (3−), its 12 nearest O (at first 2.68 to 2.72 Å away) move about 0.15 Å outwards.", "HSE06 often falls short in a gap this wide. DD-RSH-CAM, a hybrid whose exact exchange follows the crystal's screening in r²SCAN, puts the band edges 5.8 eV apart, by our DFT code and without spin–orbit coupling. In oxides that is often 0.5 eV or more too wide. With its edges in place of HSE06's, the same defects would give an n-type limit of 1.15 eV. In our tests on four oxides and nitrides, published n-type limits lay within about 0.2 eV of DD-RSH-CAM's, and three p-type ones between the two hybrids'.", "The O vacancy (4+), the O vacancy (3+), interstitial O (4+), interstitial O (3+), La on Sb (4+), La on Sb (3+), Sb on La (2+) and O on La (3+) are left out, since each doesn't hold that charge here, and takes electrons from the valence band or from distant atoms. La on Sb (4−), La on Sb (3−), La on O (2−), Sb on La (4−), Sb on O (3−), O on Sb (7−) and O on Sb (6−) are left out, since each doesn't hold that charge here, and gives electrons to the conduction band or to distant atoms. Whether a defect holds a charge was tested only in PBEsol or r²SCAN, so a state that is left out might be held with the Fermi level between r²SCAN's band edge and HSE06's. One of the runs for O on Sb (7−) gave no usable energy, so a cheaper form may have been missed. A hole or an electron in a wide orbital that is made of a band's own states is taken to move with that band's edge from r²SCAN to HSE06. The formation energies above include that change, which is 1.07 eV for La on Sb (2+, spin 1), 0.54 eV for La on Sb (+, spin 3/2), 0.54 eV for Sb on La (+, spin 1/2), 1.07 eV for O on La (+) and 0.54 eV for O on Sb (4+, spin 1/2)."]}, "run_times": {"this_property": ["Our DFT code, r²SCAN single point (18 atoms, 50 k-points): 13 s on 4 vCPUs (Intel Xeon).", "Our DFT code, HSE06 single point with band energies (18 atoms, 3×3×3 k-mesh, bands at 5 k-points): 63 s on 16 vCPUs (AMD EPYC).", "Our DFT code, r²SCAN single point with band energies (18 atoms, 80 k-points, bands at 4 k-points): 18 s on 4 vCPUs (Intel Xeon).", "Our DFT code, r²SCAN DFPT Γ-point phonons, permittivity and Born charges with their ground state (18 atoms, 50 k-points, further k-points of its own for the field's response): 37 s on 16 vCPUs (AMD EPYC).", "pydefect, finite-size charge corrections, 284 runs: 1 to 3 s each on 4 vCPUs, summing to 11 min.", "Our DFT code, r²SCAN DFPT permittivity and Born charges with their ground state (18 atoms, 50 k-points, further k-points of its own for the field's response): 13 s on 16 vCPUs (AMD EPYC).", "Our DFT code, RPA@r²SCAN dielectric matrix at one q-point with its ground state (18 atoms, 4 k-points, 1,064 empty bands, 150 eV screening cutoff): 23 s on 16 vCPUs (AMD EPYC).", "Our DFT code, DD-RSH-CAM single point (18 atoms, 3×3×3 k-mesh): 33 s on 16 vCPUs (AMD EPYC).", "Our DFT code, DD-RSH-CAM's screened stand-in single point with band energies (18 atoms, 3×3×3 k-mesh, bands at 5 k-points): 62 s on 16 vCPUs (AMD EPYC).", "Its runs, timed or not, include those on the perfect crystal, and any on an element, but not those behind its hull of competing phases."]}}